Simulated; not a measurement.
{"formula": "Rb2IrCl2F4", "space_group": "C2/m", "property": "Mössbauer parameters", "of": {"nucleus": "193Ir"}, "method": {"name": "r²SCAN", "program": "dft", "known_error": "These runs use the DFT code's usual PAW data, as the ground state did."}, "notes": ["The hyperfine field rests on the calculated magnetic order, leaves out its orbital and dipolar parts, which can be as large, and isn't given as a value. It has hardly been tested at this nucleus, and may be several times off.", "Spin–orbit coupling is left out, which can move the gradients at and beside Ir. In our tests it moved some heavy elements' by next to nothing, and Bi's in Bi₂Se₃ by over half.", "The gradients are those of the magnetic state, whose order, uneven filling of the orbitals or slight distortion can give a site a gradient or an asymmetry that the structure's symmetry forbids.", "The gradient at Ir depends on how its open d shell is filled, which spin–orbit coupling, left out here, can change. In our tests on four salts of Fe with nearly degenerate d orbitals, the splittings were mostly 1.6 to 3 times too large.", "The remaining notes are on the crystal's structure and ground state.", "The magnetic orders were compared without spin–orbit coupling, which is strong on Ir, and can change which is lowest.", "r²SCAN can choose the wrong magnetic order, or give one to a crystal that really has none."], "caution": "The crystal's structure or ground state is in some doubt; see the notes after the results.", "structure": {"cell": {"a": 11.791, "b": 6.257, "c": 5.117, "beta": 92.41}, "sites": [["Rb", "4i", 0.3604, 0, 0.3235], ["Ir", "2a", 0, 0, 0], ["Cl", "4i", 0.1779, 0, 0.8128], ["F", "8j", 0.0545, 0.2255, 0.2322]], "relaxed_in": "r²SCAN", "starting_structure": "a calculated one from the Alexandria database"}, "values": {"sites": {"Ir": {"isomer_shift_mm_per_s": -1.33, "quadrupole_splitting_mm_per_s": -6.41, "Vzz_1e21_V_per_m2": -41.5, "asymmetry": 0.11, "Vzz_axis": "at 88° to its shortest bond (to F)", "contact_hyperfine_field_T": null}}}, "ground_state": {"method": "r²SCAN", "program": "dft", "energy_above_hull_meV_per_atom": 32, "magnetic_order": "antiferromagnetic", "kind_of_order_is_decided_in_this_method": false}, "notes_on_the_results": {"notes": ["The parameters are for atoms at rest. Velocities are for the γ ray of 73 keV. The splitting has the sign of eQVzz, for the ground level's tabulated quadrupole moment Q of +751 mb (Stone, IAEA, INDC(NDS)-0833, 2021).", "At Ir the calculation gives a contact hyperfine field of size 47.9 T.", "By Löwdin's projections in the DFT code, Ir's d orbitals hold 6.90 electrons, and dxy + dx²−y² − (dxz + dyz)/2 − dz² is −0.83, with z along the axis of Vzz. These counts move charge from anions to cations, so they compare only between sites with like neighbours, and to about 0.03 electron. A positive imbalance makes Vzz more positive, but uneven p orbitals, which aren't counted, often outweigh it.", "The isomer shift is against Ir metal, from the density at the nucleus by a straight line that is fitted to the measured shifts of 7 sites. So few sites make the known error itself unsure, and five of them are complex ions, which we calculated in salts of our own choice.", "The remaining notes are on the crystal's structure and ground state.", "The magnetic order is undecided, since the lowest states are too close to rank with confidence.", "The gap depends on the order: in r²SCAN and on the same k-points, another state, with a net moment of 1.0 μB per formula unit, has a gap that is 0.10 eV narrower.", "Without a U, the gap in r²SCAN of a compound with moments on an open d shell can be several times too narrow.", "We don't give the band gap with spin–orbit coupling, which is in doubt."]}, "run_times": {"this_property": ["r²SCAN single point with electric field gradients (18 atoms, 128 k-points, spin-polarised): 35 s on 16 vCPUs (Intel Xeon).", "r²SCAN single point (18 atoms, 128 k-points, spin-polarised): 75 s on 16 vCPUs (Intel Xeon).", "Together these used 29 vCPU-minutes."]}}